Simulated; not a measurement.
{"formula": "BaPd2P4", "space_group": "I4/mmm", "property": "relaxed structure and formation energy", "method": {"name": "r²SCAN", "program": "dft", "known_error": "On compounds other than oxides and halides in our tests, it missed measured formation enthalpies by 0.06 eV per atom and volumes by 1.6% on average. Its competing phases and elements may have used one too. Put on one zero, their energies agreed within 0.13 meV per atom in nine of ten, but about one magnetic run in fifty ended in another state."}, "notes": ["A learned potential took the relaxation's first steps, and DFT finished it. No distortion of lower symmetry was looked for, except any that an order of spins or orbitals brings, so the crystal may be unstable against one.", "The hull is built from a list of measured and predicted phases of these elements, in the same method. Most of those were relaxed by a learned potential and then loosely by DFT, which in a few left the potential's cell as it was.", "In our tests the cohesive energies of 22 transition metals missed by 0.4 eV per atom on average, and a compound carries its elements' errors in proportion.", "The states at the Fermi level are averaged over about 0.1 eV.", "The formation energy is relative to bcc Ba, fcc Pd (ferromagnetic in r²SCAN, unlike the real metal; the moments lower that metal by about 10 meV per Pd atom) and black P (measured enthalpies usually start from red P or else from white P, which lies higher).", "Our list of phases has no other structure of this formula, so none was compared."], "values": {"formation_energy_eV_per_atom": -0.76, "energy_above_hull_meV_per_atom": 21, "cohesive_energy_eV_per_atom": 4.16, "band_gap_eV": 0.0, "states_at_fermi_level_per_eV_per_atom": 0.24, "unenhanced_sommerfeld_coefficient_mJ_per_K2_per_mol_of_atoms": 0.56, "density_g_per_cm3": 5.64, "volume_Å3_per_atom": 19.95, "magnetic_order": "none", "dimensions_of_bonding": 3, "is_polar": false, "nearest_neighbours_Å": {"P–P": 2.2, "Pd–P": 2.39, "Ba–P": 3.36}, "neighbours": {"Ba": "16 P (8 at 3.36 and 8 at 3.90 Å) and 8 Pd at 3.73 Å", "Pd": "4 P at 2.39 Å and 2 Pd at 2.98 Å [PdP₄ tetrahedron, angles 103 to 113°]", "P": "2 P at 2.20 Å, 2 Pd at 2.39 Å and 4 Ba (2 at 3.36 and 2 at 3.90 Å)"}, "lowest_mixture_of_other_formulas": [{"formula": "BaPdP2", "space_group": "Cmcm", "share_of_atoms": 0.571, "formation_energy_eV_per_atom": -0.993, "structure_is_from": "our own calculations"}, {"formula": "PdP2", "space_group": "C2/c", "share_of_atoms": 0.429, "formation_energy_eV_per_atom": -0.497, "structure_is_from": "the Materials Project"}], "energy_above_that_mixture_meV_per_atom": 21}, "structure": {"cell": {"a": 6.845, "c": 5.962}, "sites": [["Ba", "2a", 0, 0, 0], ["Pd", "4d", 0, 0.5, 0.25], ["P", "8j", 0.2732, 0.5, 0]], "relaxed_in": "r²SCAN", "before_relaxation": {"source": "a calculated one from the Materials Project", "space_group": "I4/mmm", "cell": {"a": 6.844, "c": 5.974}, "sites": [["Ba", "2a", 0, 0, 0], ["Pd", "4d", 0, 0.5, 0.25], ["P", "8j", 0.2738, 0.5, 0]]}}, "notes_on_the_results": {"notes": ["Through its 16 P, Ba shares faces with 10 Ba and 8 Pd, edges with 4 Ba, and corners with 8 Pd. Through its 4 P, Pd shares faces with 4 Ba, edges with 2 Pd, and corners with 4 Ba.", "The relaxed crystal is itself among the listed phases, one from the Materials Project, and the Materials Project or the COD lists a sample in its space group.", "No moments survive from a start with parallel spins.", "Its electrons could fill whole bands, but these overlap the next by at least 0.72 eV."]}, "run_times": {"relaxation_and_ground_state": ["r²SCAN single point, 4 runs (7 atoms): from 5 s (6×6×6 k-mesh, light settings) to 9 s (4×4×4 k-mesh, spin-polarised) on 4 vCPUs, summing to 28 s.", "r²SCAN relaxation (7 atoms, 256 k-points, 4 steps): 11 s on 4 vCPUs (Intel Xeon).", "r²SCAN single point with band energies (7 atoms, 7×7×7 k-mesh, bands at 150 k-points): 15 s on 4 vCPUs (AMD EPYC).", "Together these used 3.6 vCPU-minutes."]}}